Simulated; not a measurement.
{"formula": "VFe2Ni5", "space_group": "Fmm2", "property": "magnetic ground state among collinear orders", "method": {"name": "r²SCAN", "program": "dft", "known_error": "On metals of V to Ni other than oxides and halides in our tests, it told rightly whether a magnet has a net moment or is an antiferromagnet in 82 of 96, made strong magnets' net moments 14% too large on average, and gave moments to 13 of 22 that have no magnetic order. Its competing phases and elements may have used any of our builds. Put on one zero, their energies agreed within 0.13 meV per atom in nine of ten, but about one magnetic run in fifty ended in another state."}, "notes": ["The moments are spins alone, and a site's is that within a sphere whose radius is about 0.4 of its atom's shortest bond.", "A label such as Ni1 counts that element's sites, in the structure's order.", "Moments that are too large can reverse the polarisation's sign, as they do in iron.", "r²SCAN puts the magnetic metals Cr, Fe and Co too low in energy beside many of their compounds, so one that has been made can seem unstable, most of all where that element is among its competing phases.", "In our tests r²SCAN made most magnetic metals' net moments too large, a few by over half. A weak moment can be several times too large, and even a large one may not be real."], "caution": "Some of these results are doubtful; see the notes after them.", "values": {"magnetic_order": "ferrimagnetic", "kind_of_order_is_decided_in_this_method": true, "net_moment_μB_per_formula_unit": 6.72, "magnetisation_T": 0.88, "site_moments_μB": {"V": -1.39, "Fe": 2.99, "Ni1": 0.62, "Ni2": 0.56, "Ni3": 0.54}, "spin_polarisation_at_fermi_level_percent": -63, "list_of_orders": [{"order": "the ground state's order (spins opposed in none of the Fe–Fe pairs at 2.50 Å, all of the Fe–V pairs at 2.54 Å, all at 3.56 Å and none of the Fe–Fe pairs at 4.00 Å)", "energy_meV_per_magnetic_atom": 0}, {"order": "spins opposed in none of the Fe–Fe pairs at 2.50 Å, all of the Fe–V pairs at 2.54 Å, none at 3.56 Å and none of the Fe–Fe pairs at 4.00 Å (1.0 μB on V)", "energy_meV_per_magnetic_atom": 30}, {"order": "spins opposed in none of the Fe–Fe pairs at 2.50 Å and all at 4.00 Å (no moment on V)", "energy_meV_per_magnetic_atom": 45}, {"order": "spins opposed in all of the Fe–Fe pairs at 2.50 Å, all of the Fe–V pairs at 2.54 Å, all at 3.56 Å and none of the Fe–Fe pairs at 4.00 Å (1.0 μB on V)", "energy_meV_per_magnetic_atom": 55}]}, "structure": {"cell": {"a": 4.987, "b": 8.182, "c": 8.754}, "sites": [["V", "4a", 0, 0, 0], ["Fe", "8c", 0, 0.2447, 0.3358], ["Ni", "4a", 0, 0, 0.5044], ["Ni", "8b", 0.25, 0.25, 0.0861], ["Ni", "8d", 0.2468, 0, 0.7468]], "relaxed_in": "r²SCAN", "starting_structure": "a calculated one from the Alexandria database"}, "ground_state": {"method": "r²SCAN", "program": "dft", "energy_above_hull_meV_per_atom": 88}, "notes_on_the_results": {"notes": ["By their coarse meshes of k-points, the list's energies can be several meV off.", "The polarisation is averaged over about 0.1 eV, and is negative since it favours the minority spin.", "Spins are parallel out to 2.46 Å, and opposed in all of the Ni1–V pairs at 2.49 Å and in none of the Ni2–Ni2 pairs at 2.49 Å.", "This is the lowest state found from 12 collinear starts. The list's distances and energies, per V or Fe or Ni atom, are from rougher runs with fewer k-points, on the structure relaxed from parallel spins. Some spins of a parallel start turned over by themselves, so there is no relaxed parallel state to compare with. The list leaves out further states, from +61 up."]}}